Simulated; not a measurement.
{"formula": "USi2", "space_group": "P6/mmm", "property": "plasma frequency and Fermi velocity", "method": {"name": "r²SCAN", "program": "The DFT code and BoltzTraP2 26.3.1", "known_error": "In our tests on 28 metals, its plasma frequencies missed the measured ones by 13% in the median and were mostly too high, most of all in the magnets Fe and FeSn, at 1.7 and 2.6 times the measured."}, "notes": ["BoltzTraP2 interpolated the bands from 2730 irreducible k-points. The sums over the Fermi surface are at 300 K, without spin–orbit coupling, averaged over magnetic domains. The plasma frequency is Drude's, unscreened. All electrons are taken to have one mean free path λ, which isn't calculated. Correlations that make electrons heavier are left out.", "In reality an actinide's 5f bands are much changed by spin–orbit coupling and by correlation, which are left out, so these figures are only a rough guide wherever those bands reach the Fermi level.", "These are the figures of the magnetic order that is given, and can change much with that order.", "The remaining notes are on the crystal's structure and ground state.", "A partly filled 5f shell has several states in r²SCAN, and a calculation can end in one that is up to 0.1 eV per atom above the lowest, with another gap and another ranking of the magnetic orders. In our tests, r²SCAN's volumes for metals with moments on uranium ran from 4% too small to 7% too large.", "DFT can miss strong correlation in the 5f bands of uranium, so the real states at the Fermi level may be quite different.", "r²SCAN can give a metal moments that are too large, or that the real one lacks, and can choose the wrong order."], "caution": "The crystal's structure or ground state is in some doubt; see the notes after the results.", "values": {"plasma_frequency_eV": 2.77, "rms_fermi_velocity_1e5_m_per_s": 2.81, "resistivity_times_mean_free_path_1e-16_ohm_m2": 21.0, "lowest_plasma_frequency_eV": 1.96, "highest_plasma_frequency_eV": 3.09, "resistivity_times_mean_free_path_along_best_axis_1e-16_ohm_m2": 17.5, "resistivity_times_mean_free_path_along_worst_axis_1e-16_ohm_m2": 35.3}, "structure": {"cell": {"a": 4.017, "c": 3.986}, "sites": [["U", "1a", 0, 0, 0], ["Si", "2d", "1/3", "2/3", 0.5]], "relaxed_in": "r²SCAN", "starting_structure": "a measured one from the Crystallography Open Database"}, "ground_state": {"method": "r²SCAN", "program": "dft", "energy_above_hull_meV_per_atom": 0, "magnetic_order": "antiferromagnetic"}, "notes_on_the_results": {"notes": ["The plasma frequency is 3.09 eV in the ab plane and 1.96 along c, with a root mean square of 2.77. On their own k-mesh, these sums have 0.69 states per eV and atom at the Fermi level.", "The resistivity times λ is 17.5 × 10⁻¹⁶ Ω m² in the ab plane and 35.3 along c, with a harmonic mean of 21.0.", "The remaining notes are on the crystal's structure and ground state.", "The ground state's moments on uranium are the spins alone, without the orbital moments that spin–orbit coupling brings. The real moments on uranium, and their order, may be quite different, and in many such metals they vanish.", "In its magnetic order, a distortion strains the crystal by up to 0.4%, which is averaged out in the structure that is given."]}, "run_times": {"this_property": ["r²SCAN single point with band energies, 13 runs (12 atoms, 2,000 k-points, spin-polarised): from 2.6 min (bands at 320 k-points) to 4.5 min (bands at 406 k-points) on 16 vCPUs (AMD EPYC), summing to 47 min.", "BoltzTraP2, band interpolation and Boltzmann transport, 5 runs (12 atoms): from 5 s (20 bands, 406 irreducible k-points) to 40 s (20 bands, 2,730 irreducible k-points) on 4 vCPUs (AMD EPYC), summing to 67 s.", "Together these used 13 vCPU-hours."]}}